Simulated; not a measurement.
{"series": "Loss of NEtMe from M(MeCp)(NEtMe)3 as a radical, in the gas", "what_changes": "the central atom, M", "about": "These values are gathered from the members' own records, and the series may have further members that aren't given here. A pair of members is compared in the methods that have both. The methods disagree on it if two put it in opposite orders, each by more than any stated margin, and it's otherwise too close to tell if one is within that margin. Signs are counted likewise. A percentage is null where the mean size is within the margin. Agreement between methods doesn't show that they're right.", "quantities": [{"quantity": "the reaction's enthalpy at 298 K, in kJ/mol", "methods_and_checks": ["Single points, in Gaussian bases, on PBE0-D3(BJ) structures, with shared vibrational and spin–orbit terms. CCSD(T) is in a triple-zeta basis, with MP2's correction to quadruple zeta. A member may never have been made. The check that follows covers only the members that are marked as within it. On 30 measured transition metals' bond enthalpies (nearly all to F, Cl or methyl, and none of them to Zr or Hf), ωB97M-V is off by a mean of 18 kJ/mol (4.8%), and passes the marks that were set beforehand."], "members": [{"member": "Ti(MeCp)(NEtMe)3", "ωB97M-V": 260.9, "PBE0-D3(BJ)": 258.9, "r²SCAN-D4": 272.2, "ωB97M(2)": 296.2}, {"member": "Zr(MeCp)(NEtMe)3", "ωB97M-V": 346.7, "PBE0-D3(BJ)": 329.4, "r²SCAN-D4": 321.3, "ωB97M(2)": 353.4}, {"member": "Hf(MeCp)(NEtMe)3", "ωB97M-V": 377.8, "PBE0-D3(BJ)": 357.8, "r²SCAN-D4": 348.1, "ωB97M(2)": 383.9}], "agreement": {"margin": 4.0, "all methods": {"on_each_member's_sign": {"agree": 3, "disagree": 0}, "on_each_pair's_order": {"agree": 3, "disagree": 0}}, "PBE0-D3(BJ) against ωB97M-V": {"on_each_member's_sign": {"agree": 3, "disagree": 0}, "on_each_pair's_order": {"agree": 3, "disagree": 0}, "mean_difference": -13.1, "mean_absolute_difference_as_percent_of_the_mean_size": 4.0, "mean_absolute_difference_in_changes_between_members_as_percent_of_their_mean_size": 15.4}, "r²SCAN-D4 against ωB97M-V": {"on_each_member's_sign": {"agree": 3, "disagree": 0}, "on_each_pair's_order": {"agree": 3, "disagree": 0}, "mean_difference": -14.6, "mean_absolute_difference_as_percent_of_the_mean_size": 6.7, "mean_absolute_difference_in_changes_between_members_as_percent_of_their_mean_size": 35.1}, "ωB97M(2) against ωB97M-V": {"on_each_member's_sign": {"agree": 3, "disagree": 0}, "on_each_pair's_order": {"agree": 3, "disagree": 0}, "mean_difference": 16.0, "mean_absolute_difference_as_percent_of_the_mean_size": 4.9, "mean_absolute_difference_in_changes_between_members_as_percent_of_their_mean_size": 25.0}}}, {"quantity": "the length of the bond that breaks, in Å", "methods_and_checks": ["Relaxed in PBE0-D3(BJ), in the DFT code. On 33 measured gas-phase bond lengths, PBE0-D3(BJ) is off by a mean of 0.009 Å (0.5%), and passes the marks that were set beforehand."], "members": [{"member": "Ti(MeCp)(NEtMe)3", "PBE0-D3(BJ)": 1.935}, {"member": "Zr(MeCp)(NEtMe)3", "PBE0-D3(BJ)": 2.079}, {"member": "Hf(MeCp)(NEtMe)3", "PBE0-D3(BJ)": 2.055}]}]}